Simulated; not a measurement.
{"formula": "InTaOI4", "space_group": "C2", "property": "electric field gradients and quadrupole couplings", "method": {"name": "r²SCAN+rVV10", "program": "dft", "known_error": "In our tests on 74 crystals, 83 quadrupole couplings of various elements lay typically 10% from the measured ones, and within 25% four times in five, though small ones can be far off."}, "notes": ["The gradients are for atoms at rest. Vzz is the tensor's principal value of largest size. A coupling is the size of eQVzz/h, for the isotope's tabulated quadrupole moment Q (Stone, IAEA, INDC(NDS)-0833, 2021). A site's number counts its element's sites in the structure's order.", "Spin–orbit coupling is left out, which can move the gradients at and beside In, Ta and I. In our tests it moved some heavy elements' by next to nothing, and Bi's in Bi₂Se₃ by over half."], "caution": "Some of these results are doubtful; see the notes after them.", "values": {"sites": {"In": {"Vzz_1e21_V_per_m2": -1.09, "asymmetry": 0.41, "isotope": "115In", "quadrupole_coupling_size_MHz": 20.4, "highest_NQR_line_MHz": 3.35}, "Ta": {"Vzz_1e21_V_per_m2": -65.0, "asymmetry": 0.04, "isotope": "181Ta", "quadrupole_coupling_size_MHz": 4985, "highest_NQR_line_MHz": 1068}, "O": {"Vzz_1e21_V_per_m2": -1.18, "asymmetry": 0.07, "isotope": "17O", "quadrupole_coupling_size_MHz": 0.729, "highest_NQR_line_MHz": 0.219}, "I1": {"Vzz_1e21_V_per_m2": 23.0, "asymmetry": 0.89, "Vzz_axis": "towards a neighbouring Ta", "isotope": "127I", "quadrupole_coupling_size_MHz": 383, "highest_NQR_line_MHz": 103}, "I2": {"Vzz_1e21_V_per_m2": 24.6, "asymmetry": 0.79, "Vzz_axis": "towards a neighbouring Ta", "isotope": "127I", "quadrupole_coupling_size_MHz": 409, "highest_NQR_line_MHz": 112}}}, "structure": {"cell": {"a": 14.448, "b": 3.902, "c": 8.164, "beta": 106.78}, "sites": [["In", "2a", 0, 0, 0], ["Ta", "2b", 0, 0.5152, 0.5], ["O", "2b", 0, -0.0025, 0.5], ["I", "4c", 0.14, 0.4936, 0.3292], ["I", "4c", 0.143, 0.4938, 0.8118]], "relaxed_in": "r²SCAN+rVV10", "starting_structure": "a calculated one from the Alexandria database"}, "ground_state": {"method": "r²SCAN+rVV10", "program": "dft", "energy_above_hull_meV_per_atom": 44, "magnetic_order": "none"}, "notes_on_the_results": {"notes": ["By Löwdin's projections, I1's p orbital along the axis of Vzz holds 1.63 electrons, and the two across it 1.77 each on average; I2's p orbital along the axis of Vzz holds 1.63 electrons, and the two across it 1.78 each on average. These counts move charge from anions to cations, so they compare only between sites with like neighbours, and to about 0.03 electron. In our tests an imbalance of under 0.2 electron followed the gradient poorly.", "Where the asymmetry is near 1, Vzz's sign and axis say little.", "The remaining notes are on the crystal's structure and ground state.", "In r²SCAN+rVV10, a gap as narrow as this crystal's is often half the real one, or less."]}, "run_times": {"this_property": ["r²SCAN+rVV10 single point with electric field gradients (7 atoms, 200 k-points): 57 s on 4 vCPUs (Intel Xeon).", "r²SCAN+rVV10 single point (7 atoms, 200 k-points): 79 s on 4 vCPUs (Intel Xeon).", "Together these used 9.1 vCPU-minutes."]}}